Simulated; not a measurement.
{"formula": "Mg8PdCu2", "space_group": "Immm", "property": "orbital make-up of the electronic states", "method": {"name": "r²SCAN, with Löwdin's projections of the states", "program": "our DFT code", "known_error": "In our tests on 61 crystals, our DFT code and VASP agreed within 0.05 eV on a centre and 1 point on a share nine times in ten, but another choice of orbitals often changes a share by 10 to 60% of itself, and typically moves a centre by 0.1 eV, or by 0.3 for an early metal's d and 0.7 for a metal's p."}, "notes": ["Our DFT code projects the states on free atoms' orbitals, made orthogonal by Löwdin's method, and our own script averages over energy, so counts and shares are approximate.", "A shell's centre is the mean energy of the middle 80% of its filled states, over all its element's atoms, and its marks are the means around their 10% and 90% points. Its count includes its share of the bonds, so a formally empty shell has one too.", "Energies are from the Fermi level, and states are counted down to −12 eV. A shell may have gaps between its marks, so its centre is a mean and needn't be a level. Weight in a distant band can pull a mark far out, and the centre too.", "Densities of states are of both spins, and are converged to about 5%, except beside narrow peaks and in dips. Those at the Fermi level are averaged over about 0.1 eV, so beside a steep edge they take in its tail."], "caution": "Some of these results are doubtful; see the notes after them.", "structure": {"cell": {"a": 4.441, "b": 7.385, "c": 12.328}, "sites": [["Mg", "4g", 0, 0.3091, 0], ["Mg", "4i", 0, 0, 0.1423], ["Mg", "8l", 0, 0.2189, 0.3426], ["Pd", "2b", 0, 0.5, 0.5], ["Cu", "4j", 0.5, 0, 0.3061]], "relaxed_in": "r²SCAN", "starting_structure": "a calculated one from the Alexandria database"}, "values": {"filled_shells": {"Pd 4d": {"electrons_per_atom": 9.7, "centre_eV": -3.22, "lower_mark_eV": -3.9, "upper_mark_eV": -2.4}, "Cu 3d": {"electrons_per_atom": 9.9, "centre_eV": -3.18, "lower_mark_eV": -3.6, "upper_mark_eV": -2.8}}, "states_at_the_fermi_level_per_eV_per_atom": 0.34, "mean_states_per_eV_per_atom_in_ranges_from_the_fermi_level": {"−1.5 to 0 eV": 0.35, "−0.3 to 0 eV": 0.33, "0 to 0.3 eV": 0.32, "0 to 1.5 eV": 0.27}, "shares_at_the_fermi_level_percent": {"Pd 4d": 3, "Cu 3d": 2, "the rest": 95}, "states_at_the_fermi_level_per_eV_per_atom_of_its_element": {"Pd 4d": 0.11, "Cu 3d": 0.045}}, "ground_state": {"method": "r²SCAN", "program": "our DFT code", "energy_above_hull_meV_per_atom": 62, "magnetic_order": "none"}, "notes_on_the_results": {"notes": ["Within 1.5 eV of the Fermi level the density of states, per eV and atom and averaged over about 0.1 eV, is highest (0.41) at −1.00 eV. Within 1.5 eV of the Fermi level it is lowest (0.20) at +1.00 eV.", "The rest of the states lies in shells that aren't named, such as most elements' outer s, or in no orbital, as between the atoms. At the Fermi level it is so large that the named shells are a poor description. Most metals' empty p shells aren't projected on, so their neighbours' counts and shares take in part of that weight."]}, "run_times": {"this_property": ["Our DFT code, r²SCAN single point with density of states (11 atoms, 9×9×9 k-mesh, 16×16×16 k-mesh for the density of states): 59 s on 16 vCPUs (Intel Xeon)."]}}